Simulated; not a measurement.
{"formula": "Ca2Ac3NpN6", "space_group": "P-1", "property": "relaxed structure and formation energy", "method": {"name": "r²SCAN", "program": "dft", "known_error": "On compounds of Pa to Cm in our tests, with or without rVV10, it missed over 50 measured formation enthalpies by 0.07 to 0.08 eV per atom and 147 volumes by 2.2% on average."}, "notes": ["A learned potential took the relaxation's first steps, and DFT finished it. No distortion of lower symmetry was looked for, except any that an order of spins or orbitals brings, so the crystal may be unstable against one.", "The values with spin–orbit coupling rest on a further run, with no atom moved and the spins started along c. All the others leave it out. With Pa to Cm we haven't tested the coupling's effect on the formation energy against measurement, and it can differ much between functionals and between programs.", "The hull is built from a list of measured and predicted phases of these elements, in the same method. Most of those were relaxed by a learned potential and then loosely by DFT, which in a few left the potential's cell as it was.", "In our tests the cohesive energies of Th to Cm missed by up to 1 eV per atom.", "A label such as Ac1 counts that element's sites, in the structure's order.", "The formation energy is relative to fcc Ca, fcc Ac, α-Np and N₂ molecules.", "Our list of phases has no other structure of this formula, so none was compared.", "A partly filled 5f shell has several states in r²SCAN, and a calculation can end in one that is up to 0.1 eV per atom above the lowest, with another gap and another ranking of the magnetic orders. An order of the 5f electrons can distort a crystal far more here than it really does: in our tests it strained a cubic one by 3.5%.", "The moments on neptunium are the spins alone, without the orbital moment, which opposes the spin and is usually as large or larger. The real moments on neptunium, and their order, may be quite different, or they may vanish.", "Actinium and neptunium have no stable isotopes, so this crystal is radioactive.", "r²SCAN can choose the wrong magnetic order, or give one to a crystal that really has none."], "caution": "Some of these results are doubtful; see the notes after them.", "values": {"formation_energy_eV_per_atom": -1.298, "energy_above_hull_meV_per_atom": 80, "cohesive_energy_eV_per_atom": 5.28, "band_gap_eV": 0.08, "gap_is_direct": true, "least_direct_gap_eV": 0.08, "density_g_per_cm3": 8.34, "volume_Å3_per_atom": 17.97, "magnetic_order": "ferromagnetic", "kind_of_order_is_decided_in_this_method": false, "net_moment_μB_per_formula_unit": 2.0, "formation_energy_with_spin_orbit_eV_per_atom": -1.309, "band_gap_with_spin_orbit_eV": 0.0, "dimensions_of_bonding": 3, "is_polar": false, "nearest_neighbours_Å": {"Np–N": 2.08, "Ac–N": 2.54, "Ca–N": 2.58}, "neighbours": {"Ca": "6 N at 2.58 to 2.72 Å [CaN₆ octahedron, angles 76 to 98°]", "Ac1": "6 N (2 at 2.60, 2 at 2.70 and 2 at 2.73 Å), 6 Ac (2 at 3.66, 2 at 3.68 and 2 at 3.76 Å), 4 Ca at 3.69 Å and 2 Np at 3.72 Å [AcN₆ octahedron, angles 76 to 104°]", "Ac2": "6 N (5 at 2.54 to 2.76 and 1 at 3.09 Å), 6 Ac at 3.65 to 3.76 Å, 4 Ca (1 at 3.68, 2 at 3.71 and 1 at 3.76 Å) and 2 Np at 3.71 Å [AcN₆ octahedron, uneven bonds, angles 76 to 103°]", "Np": "6 N (2 at 2.08, 2 at 2.52 and 2 at 2.53 Å, the nearest two 180° apart), 6 Ca at 3.70 Å and 6 Ac (4 at 3.71 and 2 at 3.72 Å) [NpN₆ octahedron, uneven bonds]", "N1 and N3": "1 Np at 2.52 to 2.53 Å, 3 Ac at 2.54 to 2.76 Å and 2 Ca at 2.58 to 2.68 Å", "N2": "1 Np at 2.08 Å, 2 Ca at 2.66 and 2.72 Å and 3 Ac (1 at 2.70, 1 at 2.73 and 1 at 3.09 Å)"}, "shortest_distances_of_other_pairs_Å": {"Ca–Ca": 3.61}, "lowest_mixture_of_other_formulas": [{"formula": "AcN", "space_group": "P6_3mc", "share_of_atoms": 0.5, "formation_energy_eV_per_atom": -1.291, "structure_is_from": "the Materials Project"}, {"formula": "Ca2NpN3", "space_group": "C2/m", "share_of_atoms": 0.5, "formation_energy_eV_per_atom": -1.465, "structure_is_by_analogy": true}], "energy_above_that_mixture_meV_per_atom": 80}, "structure": {"cell": {"a": 6.323, "b": 6.427, "c": 6.446, "alpha": 70.62, "beta": 60.75, "gamma": 80.3}, "sites": [["Ca", "2i", 0.3292, 0.4978, 0.8437], ["Ac", "1a", 0, 0, 0], ["Ac", "2i", 0.3363, 0.9994, 0.3323], ["Np", "1g", 0, 0.5, 0.5], ["N", "2i", 0.0035, 0.2483, 0.2686], ["N", "2i", 0.2682, 0.305, 0.5704], ["N", "2i", 0.3183, 0.7452, 0.1099]], "relaxed_in": "r²SCAN", "before_relaxation": {"source": "a calculated one from the Alexandria database", "space_group": "C2/m", "cell": {"a": 6.376, "b": 10.951, "c": 6.417, "beta": 108.94}, "sites": [["Ca", "4g", 0, 0.1664, 0], ["Ac", "2c", 0, 0, 0.5], ["Ac", "4h", 0, 0.3305, 0.5], ["Np", "2b", 0, 0.5, 0], ["N", "4i", 0.2847, 0, 0.2405], ["N", "8j", 0.212, 0.3587, 0.2121]]}}, "notes_on_the_results": {"notes": ["The crystal's relaxation began in space group C2/m with 12 atoms in the primitive cell, and didn't keep that symmetry.", "Through its 6 N, Ca shares edges with 3 Ca, 6 Ac and 3 Np, and corners with 6 Ac. Through its 6 N, each Ac shares edges with 4 Ca, 6 Ac and 2 Np, and corners with 4 Ca and 2 Np. Through its 6 N, Np shares edges with 6 Ca and 6 Ac, and corners with 6 Ac.", "The magnetic order is undecided, since the lowest states are too close to rank with confidence.", "The band gap is direct, at the zone-boundary point k = (0, 0.5, 0.5). Both edges of the gap belong to the majority spin. r²SCAN puts the filled 5f levels of neptunium too high and the empty ones too low, so the real gap may be much wider than r²SCAN's. Here k is in the reciprocal axes of the conventional cell.", "With spin–orbit coupling any gap is at most 0.04 eV."]}, "run_times": {"relaxation_and_ground_state": ["The learned potential PET-OMat, first guess at the structure, which DFT may not use (12 atoms): 9 s on 4 vCPUs (AMD EPYC).", "r²SCAN single point, 2 runs (12 atoms): 14 s (45 k-points, spin-polarised) and 16 s (180 k-points, light settings) on 4 vCPUs (AMD EPYC).", "r²SCAN single point, 22 runs (spin-polarised): from 11 s (12 atoms, 180 k-points, light settings) to 3.2 min (24 atoms, 224 k-points) on 16 vCPUs, summing to 20 min.", "r²SCAN single point (48 atoms, 60 k-points, spin-polarised, light settings): 2.1 min on 32 vCPUs (AMD EPYC).", "r²SCAN relaxation, 3 runs (spin-polarised): from 4.0 min (12 atoms, 192 k-points, 10 steps) to 9.9 min (24 atoms, 108 k-points, 18 steps) on 16 vCPUs, summing to 23 min.", "r²SCAN single point with band energies, 3 runs (12 atoms, spin-polarised): from 21 s (4×4×4 k-mesh, bands at 14 k-points) to 66 s (210 k-points, bands at 366 k-points) on 16 vCPUs (AMD EPYC), summing to 2.2 min.", "r²SCAN+SOC single point with band energies (12 atoms, 4×4×4 k-mesh, bands at 14 k-points): 2.3 min on 16 vCPUs (AMD EPYC).", "Together these used 14 vCPU-hours."]}}